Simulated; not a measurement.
{"formula": "Ca2AgGa5", "space_group": "Cmcm", "property": "electric field gradients and quadrupole couplings", "method": {"name": "r²SCAN", "program": "dft", "known_error": "In our tests on 74 crystals, 83 quadrupole couplings of various elements lay typically 10% from the measured ones, and within 25% four times in five, though small ones can be far off."}, "notes": ["The gradients are for atoms at rest. Vzz is the tensor's principal value of largest size. A coupling is the size of eQVzz/h, for the isotope's tabulated quadrupole moment Q (Stone, IAEA, INDC(NDS)-0833, 2021). A site's number counts its element's sites in the structure's order."], "caution": "Some of these results are doubtful; see the notes after them.", "values": {"sites": {"Ca1": {"Vzz_1e21_V_per_m2": 1.28, "asymmetry": 0.1, "isotope": "43Ca", "quadrupole_coupling_size_MHz": 1.27, "highest_NQR_line_MHz": 0.271}, "Ca2": {"Vzz_1e21_V_per_m2": -1.06, "asymmetry": 0.37, "isotope": "43Ca", "quadrupole_coupling_size_MHz": 1.04, "highest_NQR_line_MHz": 0.22}, "Ag": {"Vzz_1e21_V_per_m2": 11.8, "asymmetry": 0.06}, "Ga1": {"Vzz_1e21_V_per_m2": 5.53, "asymmetry": 0.33, "Vzz_axis": "along a", "isotope": "69Ga", "quadrupole_coupling_size_MHz": 22.9, "highest_NQR_line_MHz": 11.6}, "Ga2": {"Vzz_1e21_V_per_m2": 4.77, "asymmetry": 0.94, "Vzz_axis": "at 88° to its shortest bond (to Ga)", "isotope": "69Ga", "quadrupole_coupling_size_MHz": 19.7, "highest_NQR_line_MHz": 11.2}, "Ga3": {"Vzz_1e21_V_per_m2": 3.94, "asymmetry": 0.11, "Vzz_axis": "at 88° to its shortest bond (to Ga)", "isotope": "69Ga", "quadrupole_coupling_size_MHz": 16.3, "highest_NQR_line_MHz": 8.17}}}, "structure": {"cell": {"a": 4.269, "b": 16.785, "c": 9.169}, "sites": [["Ca", "4a", 0, 0, 0], ["Ca", "4c", 0, 0.1981, 0.25], ["Ag", "4c", 0, 0.553, 0.25], ["Ga", "4c", 0, 0.4016, 0.25], ["Ga", "8f", 0, 0.1927, 0.6065], ["Ga", "8f", 0, 0.3531, 0.524]], "relaxed_in": "r²SCAN", "starting_structure": "a calculated one from the Alexandria database"}, "ground_state": {"method": "r²SCAN", "program": "dft", "energy_above_hull_meV_per_atom": 51, "magnetic_order": "none"}, "notes_on_the_results": {"notes": ["By Löwdin's projections, Ga1's p orbital along the axis of Vzz holds 0.65 electrons, and the two across it 0.76 each on average; Ga2's p orbital along the axis of Vzz holds 0.65 electrons, and the two across it 0.74 each on average; Ga3's p orbital along the axis of Vzz holds 0.73 electrons, and the two across it 0.84 each on average. These counts move charge from anions to cations, so they compare only between sites with like neighbours, and to about 0.03 electron. In our tests an imbalance of under 0.2 electron followed the gradient poorly.", "At Ca1, Ca2 and Ag, a coarser mesh of k-points may change the gradient by up to a quarter, or by 0.04 × 10²¹ V/m² where it is small.", "Where the asymmetry is near 1, Vzz's sign and axis say little."]}, "run_times": {"this_property": ["r²SCAN single point with electric field gradients, 2 runs (16 atoms): 9 s (270 k-points) and 41 s (600 k-points) on 16 vCPUs.", "r²SCAN single point (16 atoms, 270 k-points): 25 s on 16 vCPUs (AMD EPYC).", "Together these used 20 vCPU-minutes."]}}